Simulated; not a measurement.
{"formula": "Mg(H2SO4)2(HSO4)2", "space_group": "P2_1/c", "property": "refractive index and optical absorption", "method": {"name": "r²SCAN+rVV10 by independent particles, moved to HSE06's gap, without excitons, local fields, phonons or spin–orbit coupling", "program": "dft", "known_error": "In our tests on 54 crystals with direct gaps over 1.2 eV, it missed the refractive index measured below the gap by 3% on average, while Abbe numbers were about a quarter too high, and absorption near the edge was often only half the measured."}, "notes": ["Local fields would lower the index and the absorption most for light polarised perpendicular to its chains.", "The onsets share the error of HSE06's gap. In our tests on 19 crystals other than halides to which it gave over 6 eV, HSE06 missed the measured gap, mostly an edge of absorption, by 0.65 eV on average, and was usually too narrow.", "The remaining notes are on the crystal's structure and ground state.", "The gap in r²SCAN+rVV10 is typically 20 to 30% too narrow, by our tests."], "values": {"refractive_index_at_long_wavelengths": 1.55, "electronic_permittivity": 2.4, "refractive_index_at_589_nm": 1.56, "refractive_index_at_589_nm_by_polarisation": {"at 48° from c": 1.52, "along b": 1.57, "at 33° from a": 1.58}, "birefringence_at_long_wavelengths": 0.057, "birefringence_at_589_nm": 0.059, "abbe_number": 91, "onset_of_direct_absorption_at_1_per_μm_eV": 9.44, "onset_above_band_gap_eV": 1.13, "onset_of_direct_absorption_at_10_per_μm_eV": 10.22, "direct_absorption_at_589_nm_per_μm": 0, "efficiency_of_an_ideal_solar_cell_0.5_μm_thick_by_direct_absorption_percent": 0.0}, "structure": {"cell": {"a": 5.053, "b": 15.201, "c": 7.694, "beta": 104.6}, "sites": [["Mg", "2a", 0, 0, 0], ["H", "4e", 0.1728, 0.2316, 0.7984], ["H", "4e", 0.2797, 0.5246, 0.0901], ["H", "4e", 0.4403, 0.7384, 0.8597], ["S", "4e", 0.1345, 0.6664, 0.2486], ["S", "4e", 0.4195, 0.085, 0.7594], ["O", "4e", 0.0218, 0.1075, 0.1696], ["O", "4e", 0.0531, 0.2354, 0.3649], ["O", "4e", 0.2893, 0.6286, 0.1339], ["O", "4e", 0.2881, 0.0578, 0.8976], ["O", "4e", 0.2741, 0.0411, 0.5787], ["O", "4e", 0.2922, 0.5623, 0.6989], ["O", "4e", 0.3228, 0.7168, 0.4044], ["O", "4e", 0.3744, 0.1794, 0.7185]], "relaxed_in": "r²SCAN+rVV10", "starting_structure": "a calculated one from the Materials Project"}, "ground_state": {"method": "r²SCAN+rVV10", "program": "dft", "energy_above_hull_meV_per_atom": 0, "magnetic_order": "none"}, "notes_on_the_results": {"notes": ["Every transition is moved up by 1.34 eV, which makes the least direct gap 8.30 eV, as in HSE06. That is also its band gap.", "The transition across r²SCAN+rVV10's least direct gap, at Γ, is forbidden or nearly so: its Kane energy 2|p|²/m is under 0.01 eV. The first transition at that point whose mean Kane energy is 1 eV or more lies 1.59 eV higher.", "Direct absorption that is under 1 per μm, but can still matter in a thick piece, begins at the least direct gap of 8.30 eV.", "Some polarisation reaches 1 per μm at 9.35 eV, and at 9.70 eV all of them do, a spread of 0.34 eV. The first polarisation lies along b and the last at 30° from c, 90° apart.", "Up to 15 eV, the mean ε₂, smoothed by 0.1 eV, has a peak of 4.3 at 11.9 eV."]}, "run_times": {"this_property": ["HSE06 single point with band energies (54 atoms, 10 k-points, bands at 7 k-points): 41 s on 16 vCPUs (AMD EPYC).", "r²SCAN+rVV10 single point with independent-particle optics (54 atoms, 30 k-points, 288 bands, k·p interpolation between the k-points): 71 s on 16 vCPUs (AMD EPYC).", "r²SCAN+rVV10 single point with independent-particle optics (54 atoms, 30 k-points, 1 k-point for the optics, 104 empty bands): 34 s on 16 vCPUs (AMD EPYC).", "Together these used 39 vCPU-minutes."]}}